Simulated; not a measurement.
{"formula": "Co3MnSe4", "space_group": "P-43m", "property": "phonon spectrum", "method": {"name": "harmonic phonons by finite displacements in r²SCAN", "program": "The DFT code for the forces and phonopy 4.13 for the interpolation, with our own scripts for the force constants and sums", "known_error": "In our tests of r²SCAN on magnetic insulators, mostly with a U, the highest optical frequency at Γ, without any longitudinal shift, was typically 1% from the measured one and at worst 35% (17 crystals), and the entropy, which lacks the spins' part, up to 22% too low (4)."}, "notes": ["The force constants are from frozen waves at 6 distinct wavevectors, on a superlattice that is at least 11 Å across.", "Its magnetic state has less symmetry than its space group, as has any distortion that comes with it, which can split modes, and where it makes two kinds of one named point, the softer is listed.", "The sums over the modes are given whether or not the crystal survives to each temperature, and leave out anharmonicity, thermal expansion and the spins' part.", "An instability between the calculated wavevectors could be missed, as could a weak one to a uniform strain.", "The Debye temperature is that of a Debye spectrum with the same mean frequency, and can lie far from the usual one, which rests on the sound waves.", "The dispersion's lines are in the reciprocal axes of the conventional cell, and run from Γ up to the wave that doubles the primitive cell. A point with * is interpolated, which is least sure for the lowest branches, and can make a real mode imaginary. The moments make some equivalent directions unlike. Each line is only one of those, and its indices don't say which. Without the LO–TO splitting, its longitudinal modes may be too low at ζ = 0, and any interpolated point is less sure.", "The remaining notes are on the crystal's structure and ground state.", "r²SCAN's large moments can open a gap in a chalcogenide or pnictide of Fe, Co or Ni that is really a metal, as FeSe is, though a real gap may also be over twice as wide.", "r²SCAN can choose the wrong magnetic order, or give one to a crystal that really has none."], "caution": "Some of these results are doubtful; see the notes after them.", "values": {"has_imaginary_modes": false, "highest_frequency_cm-1": 277, "optical_frequencies_at_gamma_cm-1": [80, 83, 84, 123, 123, 126, 164, 167, 173, 180, 180, 182, 203, 214, 225, 234, 238, 244, 270, 271, 277], "frequencies_at_zone_boundary_cm-1": {"R": [41, 47, 51, 78, 78, 85, 94, 96, 160, 164, 164, 172, 191, 198, 205, 215, 217, 221, 227, 228, 239, 256, 262, 266], "M": [42, 70, 72, 74, 83, 86, 100, 132, 135, 147, 147, 172, 178, 200, 204, 213, 218, 222, 225, 230, 235, 258, 265, 275], "X": [46, 47, 71, 72, 78, 93, 121, 128, 132, 143, 160, 170, 174, 176, 206, 210, 222, 224, 230, 230, 237, 267, 268, 274]}, "dispersion_cm-1": {"(ζ, 0, 0)": {"ζ = 0": [0, 0, 0, 80, 83, 84, 123, 123, 126, 164, 167, 173, 180, 180, 182, 203, 214, 225, 234, 238, 244, 270, 271, 277], "ζ = 1/8*": [15, 16, 26, 79, 82, 85, 123, 124, 127, 161, 164, 172, 179, 180, 187, 203, 215, 225, 233, 237, 243, 270, 271, 277], "ζ = 1/4*": [29, 30, 50, 77, 79, 88, 125, 125, 128, 152, 162, 171, 177, 178, 196, 204, 218, 225, 232, 235, 241, 269, 270, 276], "ζ = 3/8*": [41, 42, 69, 74, 76, 92, 123, 127, 131, 145, 161, 170, 175, 176, 205, 206, 221, 224, 231, 231, 239, 268, 268, 275], "ζ = 1/2": [46, 47, 71, 72, 78, 93, 121, 128, 132, 143, 160, 170, 174, 176, 206, 210, 222, 224, 230, 230, 237, 267, 268, 274]}, "(ζ, ζ, 0)": {"ζ = 0": [0, 0, 0, 80, 83, 84, 123, 123, 126, 164, 167, 173, 180, 180, 182, 203, 214, 225, 234, 238, 244, 270, 271, 277], "ζ = 1/8*": [21, 24, 36, 79, 82, 86, 123, 124, 127, 158, 163, 172, 178, 183, 186, 204, 216, 226, 233, 236, 242, 269, 270, 276], "ζ = 1/4*": [43, 43, 62, 74, 81, 87, 119, 127, 132, 150, 157, 171, 176, 188, 193, 206, 219, 226, 231, 232, 239, 265, 269, 274], "ζ = 3/8*": [49, 62, 70, 73, 82, 86, 107, 130, 135, 149, 153, 172, 176, 193, 199, 210, 221, 224, 226, 230, 236, 260, 266, 274], "ζ = 1/2": [44, 72, 72, 75, 83, 84, 98, 132, 135, 149, 151, 172, 178, 195, 202, 213, 219, 222, 224, 229, 235, 258, 264, 274]}, "(ζ, ζ, ζ)": {"ζ = 0": [0, 0, 0, 80, 83, 84, 123, 123, 126, 164, 167, 173, 180, 180, 182, 203, 214, 225, 234, 238, 244, 270, 271, 277], "ζ = 1/8*": [26, 29, 45, 76, 84, 85, 123, 123, 129, 159, 159, 172, 181, 184, 185, 204, 217, 226, 232, 235, 241, 269, 269, 276], "ζ = 1/4*": [45, 48, 65, 74, 82, 83, 117, 117, 137, 155, 156, 169, 184, 190, 191, 207, 220, 227, 229, 231, 235, 265, 266, 272], "ζ = 3/8*": [49, 53, 54, 76, 79, 82, 102, 103, 152, 161, 164, 168, 189, 195, 198, 212, 220, 225, 226, 229, 235, 259, 262, 268], "ζ = 1/2": [41, 47, 51, 78, 78, 85, 94, 96, 160, 164, 164, 172, 191, 198, 205, 215, 217, 221, 227, 228, 239, 256, 262, 266]}}, "density_of_states": {"bin_width_cm-1": 20, "percent_of_modes": [0, 1, 7, 9, 7, 4, 7, 9, 8, 7, 10, 17, 1, 12]}, "mean_frequency_cm-1": 165, "mean_frequency_by_element_cm-1": {"Co": 172, "Mn": 201, "Se": 151}, "debye_temperature_of_the_mean_frequency_K": 317, "widest_gap_cm-1": 12, "branch_groups": [{"branches": 21, "range_cm-1": [0, 244], "kinetic_energy_percent": {"Se": 52, "Co": 40}}, {"branches": 3, "range_cm-1": [256, 277], "kinetic_energy_percent": {"Mn": 45, "Se": 33, "Co": 23}}], "zero_point_energy_meV_per_atom": 30.7, "vibrational_free_energy_meV_per_atom": {"50 K": 30, "100 K": 26, "200 K": 6, "298 K": -25, "600 K": -162, "1000 K": -403}, "vibrational_entropy_J_per_K_mol_atoms": {"50 K": 4.1, "100 K": 12.1, "200 K": 25.4, "298 K": 34.5, "600 K": 51.4, "1000 K": 64.0}, "isochoric_heat_capacity_J_per_K_mol_atoms": {"50 K": 7.4, "100 K": 15.8, "200 K": 21.9, "298 K": 23.5, "600 K": 24.6, "1000 K": 24.8}, "isochoric_specific_heat_at_298_K_J_per_g_K": 0.343, "mean_on_site_force_constant_N_per_m": {"Co": 120, "Mn": 148, "Se": 128}, "rms_displacement_along_one_axis_at_298_K_Å": {"Co": 0.109, "Mn": 0.096, "Se": 0.104}, "rms_displacement_along_one_axis_at_0_K_Å": {"Co": 0.047, "Mn": 0.045, "Se": 0.044}}, "structure": {"cell": {"a": 5.556}, "sites": [["Co", "3c", 0, 0.5, 0.5], ["Mn", "1b", 0.5, 0.5, 0.5], ["Se", "4e", 0.244, 0.244, 0.244]], "relaxed_in": "r²SCAN", "starting_structure": "a calculated one from the Alexandria database"}, "ground_state": {"method": "r²SCAN", "program": "dft", "energy_above_hull_meV_per_atom": 66, "magnetic_order": "antiferromagnetic"}, "notes_on_the_results": {"notes": ["With so small a gap the electrons are smeared by 0.15 eV, as a metal's are, which can put some of them across it.", "The band gap in r²SCAN is too small for Born charges, so the LO–TO splitting is left out near Γ, and the top of each band of modes may be too low. So may the highest frequency, and any gap between the bands may be too wide or not be real.", "The zone's boundary is listed only where a wave doubles the cell. The softest mode there has 55% of its kinetic energy on Se and 45% on Co.", "The forces are those of its calculated antiferromagnetic order at 0 K.", "The remaining notes are on the crystal's structure and ground state.", "In its magnetic order, a distortion strains the crystal by up to 1.8% and shifts atoms by up to 0.06 Å, which is averaged out in the structure that is given."]}, "run_times": {"this_property": ["r²SCAN single point, 121 runs (spin-polarised): from 62 s (16 atoms, 320 k-points) to 9.6 min (32 atoms, 160 k-points) on 16 vCPUs, summing to 9.9 h.", "phonopy, phonon spectrum and thermal properties from given force constants (8 atoms): 1 s on 4 vCPUs (AMD EPYC).", "phonopy, phonon density of states from given force constants (8 atoms): 1 s on 4 vCPUs (AMD EPYC).", "phonopy, phonon dispersion from given force constants (8 atoms): 1 s on 4 vCPUs (AMD EPYC).", "Together these used 158 vCPU-hours."]}}